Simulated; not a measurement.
{"what": "the Si 2p and O 1s XPS lines at a defect", "defect": "interstitial H", "place": "0.1 Å into the Si from interface 2, Si(110) under SiO₂", "stack": "SiO₂ on Si(110)", "series": ["XPS lines: interstitial H in a stack of SiO₂ on Si(110), by its depth at interface 2, Si(110) under SiO₂"], "model": "The clean cell has 231 atoms and is 10.9 × 11.5 Å in the plane. It repeats 19 Å of Si and 12 Å of amorphous SiO₂, with no vacuum. In the plane the Si has r²SCAN's lattice constant (a = 5.444 Å). The film is one small, fully bonded network of about 2.3 g/cm³, which stands in for the glass. The channel's atoms with one, two and three bonds to O number 10, 1 and 0 at interface 1, and 10, 0 and 0 at interface 2. The cell is one of 48 networks that were annealed by switching bonds under a model of springs, with six H atoms on chosen sorts of site. The learned potential PET-MAD relaxed the lowest, and r²SCAN chose among eight for a low energy, a clean gap, a small field in the channel and a usual density. The cell was aged until 47 anneals and pushes with PET-MAD proposed nothing that r²SCAN put 0.01 eV lower. r²SCAN then relaxed its atoms and its period. A real interface has many local structures, and this is only one.", "method": "XPS binding energies by ΔSCF in VASP 6.6.1, with plane waves to 420 eV and PAW potentials, in the screened hybrid HSE06, the meta-GGA r²SCAN and the GGA PBEsol, each self-consistent. A binding energy is the total energy with one core electron taken from one atom, less the ground state's, with the atoms held. The valence electrons relax about the hole. The hole is spherical and has no spin, and the other core electrons are frozen, so there are no multiplets, spin–orbit splittings, satellites or widths. The structures were relaxed beforehand in our DFT code's HSE06. The runs have the one k-point (¼, ¼, ¼). The electron leaves the cell, and the hole's periodic images are removed by this study's own solution of Komsa and Pasquarello's model, with the layers' calculated optical permittivities. That leaves a lone hole at its nearest interface, with the thick layer on each side going on for ever, and with any layer of under 8.5 Å between them as it is. No layer has free carriers. The defect has the lowest form that a search found near its site, from starts that were built by rule or proposed by learned potentials. It's named as it was built, and its bonds show what it became. Only a few of the added and near atoms have a hole. Most near ones were picked for a bond to an added atom or for the largest change of their potential in our DFT code, so they aren't typical. Each charge has the spin that a search for lower electronic states found in our DFT code, and keeps it with the hole. Of the charges that stayed at the defect, those given are up to three that HSE06 has lowest as the Fermi level crosses the gap of Si, with the one at its top, and the neutral one of a bare O vacancy. None under −4 was tried, and those over +4 only for some impurities and added protons. The defect's own images are removed by that model too, with static permittivities, and its cell is lined up with the clean stack at the far atoms. The PAW files are H, O and Si_GW. VASP's warning from BRMIX comes once, as a charged cell's run starts from neutral atoms' densities, and is harmless there. Where mixing didn't settle, a run went on by direct minimisation, and any error from FEXCP is that first try's.", "known_errors": "Against measurements, this study's HSE06 values (r²SCAN's at metals) were off on average by 0.32 eV (28.4%) in 55 shifts of atoms at interfaces or defects (with the right sign in 50 of the 51 of 0.3 eV or more), 0.33 eV (12.1%) in 16 shifts between layers (with the right sign in 16 of the 16 of 0.3 eV or more) and 0.42 eV (42% of a typical shift of 1 eV) in 38 lines counted from another element's or from a metal's Fermi level. Our marks are 25% with nine right signs in ten for each of the first two groups, and 0.5 eV for the third. By those, the first misses. Without GeO₂'s values, whose miss led us to change Ge's PAW file, the first group was 0.29 eV (26.6%) off, and the first misses. 49 more measured values have no calculated one. A measured peak's assignment to a bonding is itself often inferred, and some were measured on another shell, as Ga's and Ge's 3d. Of the shifts in the first two groups, Si's 36 were 0.20 eV (10.8%) off; O's 12 were 0.50 eV (32.1%) off. As a test of the frozen core, HSE06's shifts between gas molecules were set against all-electron ΔSCF in PySCF: Si 2p was, on average over 5 shifts, 0.26 eV (12%) too large; O 1s was, on average over 15 shifts, 0.02 eV (1%) off. In r²SCAN, a cell of twice the area moved six shifts in three clean stacks by up to 0.04 eV (4% of a shift of 1 eV), and a 4 × 4 mesh of k-points by up to 0.01. A shift between two layers includes this model's interface dipole. Its error can only be judged from the band offsets, which have the functional's own error too. In our DFT code's HSE06 its barrier for holes from Si into amorphous SiO₂, as a mean over its interfaces, is 0.91 eV (20%) under the median of 4 laboratories' measurements. Over this study's defects the size checks average 0.02, 0.03 and 0.07 eV at charges 0, ±1 and ±2 (about 9, 3 and 6% of the initial-state changes), though far-reaching forms have none. At ±3 and ±4, where few have one, the correction for the defect's images averages 0.4 eV (25%). No higher charge has one, so those are the least sure. ", "notes": ["With the defect in charge +1, 11 bonds beyond the defect's own atoms have formed or broken, so the changes include a rearrangement of the stack.", "No value is given where the far atoms' levels don't move as a lone hole would move them, so that its images can't be removed. That is so in PBEsol for Si10 in charge +1."], "conventions": "A shift is positive where the binding energy is higher, and counts from a layer's mean line in the clean stack: Si 2p from that of the Si and O 1s from that of the amorphous SiO₂. A mean line is that of the layer's regular inner atoms, with their mean initial state and the mean screening of up to three of them. A shift's initial-state part is that of the core's Kohn–Sham level in the ground state, and its final-state part is the rest, which comes from how the hole is screened. Each binding energy is calculated as a difference from the same line in a gas, and put on an absolute scale by the measured Si 2p at 107.3 eV in SiH₄ (as given in Ozaki, arXiv:1607.05544, 2016) and O 1s at 539.9 eV in H₂O (as given in Huang, J. Chem. Theory Comput., 20, 7990, 2024). A shift uses no measured value. The valence edge of Si is its bulk's, at the layer's middle in the clean stack, in each functional's own bands, and a crystal's includes spin–orbit coupling. Its distance from this cell's last filled level is our DFT code's, with r²SCAN's for PBEsol. A measurement from the Fermi level is higher by that level's height over the edge. An IAO charge is an atom's charge in our DFT code's intrinsic atomic orbitals, in HSE06, without the hole. Atoms keep their numbers in the clean stack. A depth counts from the plane that divides two layers, which an interface's own atoms can lie on either side of. Both interfaces are Si(110) under SiO₂. Added atoms follow the last. A change is an atom's binding energy with the defect, less its own in the clean stack. Places in Å count from the defect's centre, with z across the layers. A size check is what a cell of twice the area, relaxed again, would add to a line's initial-state part, going by the potential at that atom in our DFT code's HSE06. The values don't include it.", "mean_lines_of_the_clean_stack": [{"line": "Si 2p", "layer": "Si", "inner_atoms": 72, "of_which_a_hole_counts_in_the_mean": 1, "shift_eV": "the zero", "Si 2p binding energy from the valence edge of Si, eV": {"HSE06": 99.14, "r²SCAN": 99.28, "PBEsol": 99.59}, "standard_deviation_of_their_initial_state_shifts_in_PBEsol_eV": 0.04, "slope_of_the_layer's_initial_state_shifts_along_z_in_PBEsol_eV_per_nm": 0.02, "part of the line that is screening by the other layers, in the continuum model, eV": 0.02}, {"line": "Si 2p", "layer": "amorphous SiO₂", "inner_atoms": 17, "of_which_a_hole_counts_in_the_mean": 3, "shift_eV": {"HSE06": 3.9, "r²SCAN": 4.02, "PBEsol": 3.65}, "Si 2p binding energy from the valence edge of Si, eV": {"HSE06": 103.04, "r²SCAN": 103.3, "PBEsol": 103.24}, "standard_deviation_of_their_initial_state_shifts_in_PBEsol_eV": 0.13, "slope_of_the_layer's_initial_state_shifts_along_z_in_PBEsol_eV_per_nm": 0.04, "part of the line that is screening by the other layers, in the continuum model, eV": -0.26}, {"line": "O 1s", "layer": "amorphous SiO₂", "inner_atoms": 34, "of_which_a_hole_counts_in_the_mean": 3, "shift_eV": "the zero", "O 1s binding energy from the valence edge of Si, eV": {"HSE06": 532.06, "r²SCAN": 532.38, "PBEsol": 532.55}, "standard_deviation_of_their_initial_state_shifts_in_PBEsol_eV": 0.11, "slope_of_the_layer's_initial_state_shifts_along_z_in_PBEsol_eV_per_nm": 0.04, "part of the line that is screening by the other layers, in the continuum model, eV": -0.22}], "the_same_atoms_in_the_clean_stack": [{"atom": "Si10", "place": "0.7 Å into the Si from interface 2", "bonds_angstrom": {"O198": 1.671, "Si12": 2.341, "Si2": 2.344, "Si21": 2.388}, "iao_charge": 0.52, "Si 2p shift, eV": {"HSE06": 0.83, "r²SCAN": 0.84, "PBEsol": 0.73}, "parts_of_PBEsol's_shift_eV": {"initial_state": 0.37, "final_state": 0.36}}, {"atom": "O198", "place": "1.0 Å into the amorphous SiO₂ from interface 2", "bonds_angstrom": {"Si153": 1.63, "Si10": 1.671}, "bond_angles_degrees": [128], "iao_charge": -0.9, "O 1s shift, eV": {"HSE06": -0.99, "r²SCAN": -1.01, "PBEsol": -1.01}, "parts_of_PBEsol's_shift_eV": {"initial_state": 0.05, "final_state": -1.06}}], "with_the_defect": [{"charge": "+1", "net_spin_moment_mu_B": 0, "Fermi levels at which our DFT code's HSE06 has it lowest of the charges that stayed at the defect, in eV over the valence edge of Si where that layer comes nearest, in a gap of 1.13 eV": [0.0, 0.75], "place": "1.2 Å into the Si from interface 2", "new_bonds_angstrom": {"Si10–H232": 1.58, "Si11–Si20": 2.32, "Si12–Si18": 2.36, "Si12–Si19": 2.33, "Si12–Si28": 2.34, "Si20–O200": 1.61, "Si20–H232": 1.6}, "broken_bonds_angstrom": {"Si10–Si12": 4.26, "Si11–Si12": 3.99, "Si12–O200": 3.33, "Si18–Si20": 3.78, "Si19–Si20": 3.56, "Si20–Si28": 3.71}, "atoms_with_a_hole": [{"atom": "Si10", "which": "bonded to the added H", "place": "0.7 Å into the Si from interface 2", "bonds_angstrom": {"H232": 1.583, "O198": 1.635, "Si2": 2.322, "Si21": 2.367}, "iao_charge": 0.77, "Si 2p shift, eV": {"HSE06": 2.15, "r²SCAN": 2.04}, "change_eV": {"HSE06": 1.32, "r²SCAN": 1.2}, "size_check_eV": 0.0}, {"atom": "O198", "which": "2.5 Å from the defect's centre", "place": "0.9 Å into the amorphous SiO₂ from interface 2", "bonds_angstrom": {"Si10": 1.635, "Si153": 1.656}, "bond_angles_degrees": [130], "iao_charge": -0.88, "O 1s shift, eV": {"HSE06": -0.01, "r²SCAN": -0.07, "PBEsol": -0.18}, "parts_of_PBEsol's_shift_eV": {"initial_state": 0.91, "final_state": -1.09}, "change_eV": {"HSE06": 0.98, "r²SCAN": 0.94, "PBEsol": 0.83}, "parts_of_PBEsol's_change_eV": {"initial_state": 0.86, "final_state": -0.03}, "size_check_eV": 0.0}], "near_atoms_angstrom": {"H232": [0.0, 0.0, 0.0], "Si10": [1.02, -1.07, -0.56], "Si20": [-0.62, 1.45, -0.3], "O198": [1.23, -0.64, -2.12], "O200": [-1.44, 1.25, -1.67], "Si12": [-1.85, 1.19, 1.63], "Si2": [-0.46, -2.85, -0.36], "Si21": [2.49, -0.85, 1.29], "Si11": [1.0, 3.11, -0.41], "H125": [-1.37, -2.67, -1.51], "Si144": [-2.25, 0.26, -2.67], "Si18": [-3.06, -0.82, 1.49], "Si33": [1.06, -0.82, 3.24], "Si28": [-0.29, 1.12, 3.37], "Si24": [-1.71, -2.73, 1.59], "O217": [-1.11, -0.62, -3.41], "Si153": [0.42, -1.15, -3.47]}, "PBEsol's initial-state changes of the near atoms' lines, with no hole, eV": {"Si10 2p": 1.12, "Si20 2p": 1.54, "O198 1s": 0.86, "O200 1s": 0.82, "Si12 2p": 0.08, "Si2 2p": 0.52, "Si21 2p": 0.45, "Si11 2p": 0.55, "Si144 2p": 0.54, "Si18 2p": 0.36, "Si33 2p": 0.37, "Si28 2p": 0.38, "Si24 2p": 0.39, "O217 1s": 0.51, "Si153 2p": 0.61}}, {"charge": "−1", "net_spin_moment_mu_B": 0, "Fermi levels at which our DFT code's HSE06 has it lowest of the charges that stayed at the defect, in eV over the valence edge of Si where that layer comes nearest, in a gap of 1.13 eV": [0.76, 1.13], "place": "0.1 Å into the Si from interface 2", "new_bonds_angstrom": {"Si10–H232": 1.52}, "atoms_with_a_hole": [{"atom": "Si10", "which": "bonded to the added H", "place": "0.5 Å into the Si from interface 2", "bonds_angstrom": {"H232": 1.521, "O198": 1.724, "Si2": 2.356, "Si12": 2.414, "Si21": 2.429}, "iao_charge": 0.48, "Si 2p shift, eV": {"HSE06": -0.13, "r²SCAN": -0.09, "PBEsol": -0.12}, "parts_of_PBEsol's_shift_eV": {"initial_state": -0.49, "final_state": 0.37}, "change_eV": {"HSE06": -0.96, "r²SCAN": -0.92, "PBEsol": -0.84}, "parts_of_PBEsol's_change_eV": {"initial_state": -0.86, "final_state": 0.02}, "size_check_eV": -0.03}, {"atom": "O198", "which": "2.3 Å from the defect's centre", "place": "1.2 Å into the amorphous SiO₂ from interface 2", "bonds_angstrom": {"Si153": 1.593, "Si10": 1.724}, "bond_angles_degrees": [130], "iao_charge": -0.95, "O 1s shift, eV": {"HSE06": -2.33, "r²SCAN": -2.29, "PBEsol": -2.15}, "parts_of_PBEsol's_shift_eV": {"initial_state": -1.04, "final_state": -1.11}, "change_eV": {"HSE06": -1.34, "r²SCAN": -1.28, "PBEsol": -1.14}, "parts_of_PBEsol's_change_eV": {"initial_state": -1.09, "final_state": -0.05}, "size_check_eV": -0.02}], "near_atoms_angstrom": {"H232": [0.0, 0.0, 0.0], "Si10": [-1.3, 0.72, 0.35], "O198": [-1.45, 1.21, -1.3], "Si21": [-0.14, 0.79, 2.48], "O221": [2.04, -1.28, -1.0], "Si23": [1.31, -1.1, 2.37], "Si2": [-2.78, -1.07, 0.76], "Si1": [2.81, -1.17, 0.47], "O184": [1.94, 2.42, -0.84], "O185": [-2.02, -1.1, -2.44], "Si153": [-2.21, 0.5, -2.51], "O231": [-1.14, -3.17, -1.05], "Si5": [-1.64, -3.1, 0.54], "Si148": [2.25, -1.63, -2.55], "Si9": [2.72, 2.63, 0.62], "Si16": [-0.05, -3.05, 2.34], "Si12": [-2.76, 2.61, 0.68]}, "PBEsol's initial-state changes of the near atoms' lines, with no hole, eV": {"Si10 2p": -0.86, "O198 1s": -1.09, "Si21 2p": -0.83, "O221 1s": -0.31, "Si23 2p": -0.4, "Si2 2p": -0.44, "Si1 2p": -0.28, "O184 1s": -0.24, "O185 1s": -0.35, "Si153 2p": -0.71, "O231 1s": -0.33, "Si5 2p": -0.37, "Si148 2p": -0.25, "Si9 2p": -0.25, "Si16 2p": -0.31, "Si12 2p": -0.4}}], "agreement_of_the_functionals_on_the_changes": {"margin": 0.1, "all methods": {"on_each_atom's_sign": {"agree": 4, "disagree": 0}, "on_each_pair's_order": {"agree": 6, "disagree": 0}}, "r²SCAN against HSE06": {"on_each_atom's_sign": {"agree": 4, "disagree": 0}, "on_each_pair's_order": {"agree": 6, "disagree": 0}, "mean_difference": -0.015, "mean_absolute_difference_as_percent_of_the_mean_size": 5.7, "mean_absolute_difference_in_changes_between_atoms_as_percent_of_their_mean_size": 6.3}, "PBEsol against HSE06": {"on_each_atom's_sign": {"agree": 3, "disagree": 0}, "on_each_pair's_order": {"agree": 3, "disagree": 0}, "mean_difference": 0.0567, "mean_absolute_difference_as_percent_of_the_mean_size": 14.3, "mean_absolute_difference_in_changes_between_atoms_as_percent_of_their_mean_size": 15.1}}, "median minutes for one hole on 32 CPUs, with each functional starting from the last one's orbitals": {"PBEsol": 2.7, "r²SCAN": 3.9, "HSE06": 12.6}, "run_times": ["single points of the ground state in VASP, in PBEsol, then r²SCAN, then HSE06, 3 runs (231 to 232 atoms): 1,434 to 2,099 s each on 32 vCPUs (AMD EPYC).", "single points with a core hole in VASP, in PBEsol, then r²SCAN, then HSE06, 13 runs (231 to 232 atoms): 803 to 1,592 s each on 32 vCPUs (AMD EPYC, Intel Xeon)."]}